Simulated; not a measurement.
{"formula": "YGaS3", "space_group": "Ama2", "property": "electronic permittivity and Born charges", "method": {"name": "HSE06 perturbation theory, with the ions held, on the structure from r²SCAN+rVV10", "program": "dft", "known_error": "In our tests of HSE06 on 19 crystals without moments, the electronic permittivity was typically 2% from the measured one, and at worst 35% too low."}, "notes": ["The indices and the reflectance, at normal incidence, hold well below the gap and above the vibrations, and the polarisability is by Clausius and Mossotti's relation. A single permittivity is a mean over directions, and the single index and the reflectance follow from the mean electronic permittivity. The principal indices are listed lowest first, and the birefringence is their spread.", "Tensors have x along a and y in the plane of a and b, and a Born tensor is that of the atom at its site's listed position, with a row for each direction of the field. An element's sites are numbered in the structure's order.", "The structure's stability wasn't tested in HSE06.", "The remaining notes are on the crystal's structure and ground state.", "The gap in r²SCAN+rVV10 is typically 20 to 30% too narrow, by our tests."], "caution": "The crystal's structure or ground state is in some doubt; see the notes after the results.", "values": {"electronic_permittivity": 4.79, "refractive_index": 2.19, "principal_refractive_indices": [1.999, 2.274, 2.282], "birefringence": 0.283, "reflectance_below_the_gap": 0.139, "electronic_polarisability_Å3_per_formula_unit": 16.9, "electronic_permittivity_tensor": [[5.21, 0, 0], [0, 4.0, 0], [0, 0, 5.17]], "born_charges_e": [{"site": "Y", "mean": 3.51, "tensor": [[3.97, 0, 0], [0, 2.5, 0.54], [0, 0.02, 4.05]]}, {"site": "Ga", "mean": 2.6, "tensor": [[3.05, 0, 0], [0, 1.73, 0.11], [0, -0.31, 3.03]]}, {"site": "S1", "mean": -1.81, "tensor": [[-2.66, 0, 0], [0, -1.09, -0.19], [0, -0.37, -1.68]]}, {"site": "S2", "mean": -2.2, "tensor": [[-2.05, 0, 0], [0, -2.2, -0.28], [0, -0.41, -2.35]]}, {"site": "S3", "mean": -2.1, "tensor": [[-2.31, 0, 0], [0, -0.95, -0.4], [0, -0.71, -3.05]]}]}, "structure": {"cell": {"a": 3.861, "b": 20.722, "c": 6.328}, "sites": [["Y", "4b", 0.25, 0.1698, 0], ["Ga", "4b", 0.25, 0.3834, 0.0646], ["S", "4b", 0.25, 0.0713, 0.7063], ["S", "4b", 0.25, 0.2822, 0.2301], ["S", "4b", 0.25, 0.39, 0.7133]], "relaxed_in": "r²SCAN+rVV10", "starting_structure": "a calculated one from the Alexandria database"}, "ground_state": {"method": "r²SCAN+rVV10", "program": "dft", "energy_above_hull_meV_per_atom": 63, "magnetic_order": "none"}, "notes_on_the_results": {"notes": ["Light that passes straight through the layers has indices of 2.274 and 2.282, which differ by 0.008.", "The remaining notes are on the crystal's structure and ground state.", "In a separate calculation of its elastic constants at 0 K, a strain lowered the structure's energy, so it came out mechanically unstable. These values are for it undistorted."]}, "run_times": {"this_property": ["HSE06 single point (10 atoms, 18 k-points): 7 s on 16 vCPUs (AMD EPYC).", "HSE06 DFPT permittivity and Born charges with their ground state (10 atoms, 18 k-points, further k-points of its own for the field's response): 2.0 min on 16 vCPUs (AMD EPYC).", "Together these used 34 vCPU-minutes."]}}